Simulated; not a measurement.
{"formula": "Rb2S", "space_group": "Fm-3m", "property": "the cohesive energy", "method": {"name": "diffusion Monte Carlo on cohesion, starting from the crystal as relaxed in r²SCAN+rVV10", "program": "QMCPACK 4.4.0; Quantum ESPRESSO 7.5", "as_run": ["QMCPACK calculated the energy by diffusion Monte Carlo, with the nodes of LDA's orbitals, for the structure that r²SCAN+rVV10 relaxed, and moved no atom."], "by_quantity": ["cohesive energy: diffusion Monte Carlo"], "in_general": "Fixed-node diffusion Monte Carlo on LDA's orbitals with ccECP pseudopotentials, extrapolated from two supercells and two time steps, without vibrations or spin–orbit coupling. In our tests this set-up missed twelve simple crystals' measurements without zero-point energy (Goldzak et al., 2022) by 0.05 eV per atom on average and 0.12 at most. r²SCAN's average was 0.06. This set-up missed some compounds of Ti or later groups' metals by up to 0.8. Quantum ESPRESSO gives the crystal's orbitals and size corrections, and QMCPACK its energy. The free atoms are QMCPACK's on PySCF's orbitals, or PySCF's alone for H, Li, Be, Na and Mg. Our own scripts extrapolate the energies.", "caveats": ["The error is that of the walks' statistics and of the extrapolation from two supercells to an endless crystal, with an allowance for the fixed nodes and the pseudopotentials. That allowance, 0.06 eV per atom, mostly cancels between two forms of one formula. But a run scatters by about 0.02, or about its statistical error where that is larger, and such scatter doesn't cancel."]}, "notes": ["QMCPACK calculated the energy by diffusion Monte Carlo, with the nodes of LDA's orbitals, for the structure that r²SCAN+rVV10 relaxed, and moved no atom.", "The error is that of the walks' statistics and of the extrapolation from two supercells to an endless crystal, with an allowance for the fixed nodes and the pseudopotentials. That allowance, 0.06 eV per atom, mostly cancels between two forms of one formula. But a run scatters by about 0.02, or about its statistical error where that is larger, and such scatter doesn't cancel. The statistical error is a chosen aim, which longer walks would lower."], "values": {"cohesive_energy_by_diffusion_Monte_Carlo_in_eV_per_atom": 2.74, "correction_by_diffusion_Monte_Carlo_to_the_cohesive_energy_in_eV_per_atom": -0.07}, "structure": {"cell": {"a": 7.707}, "sites": [["Rb", "8c", 0.25, 0.25, 0.25], ["S", "4a", 0, 0, 0]], "relaxed_in": "r²SCAN+rVV10", "starting_structure": "a measured one from the Crystallography Open Database"}, "notes_on_the_results": {"notes": ["Cohesive energy by diffusion Monte Carlo: 2.74 ± 0.08 eV per atom, from free atoms with the same pseudopotentials, without zero-point motion.", "r²SCAN+rVV10 itself gives 2.81 eV per atom, so the correction by diffusion Monte Carlo is −0.07 ± 0.08.", "The walks were in supercells of 9 and 36 atoms at a time step of 0.025 Ha⁻¹, and in the smaller at 0.05 too. Their cohesive energies were first corrected in LDA, by −0.053 and +0.003 eV per atom for their k-points, and by −0.526 and −0.131 for their size, after Kwee, Zhang and Krakauer (2008). The extrapolation to an endless crystal then changes the larger's by +0.040, and that to no time step by −0.005. The walks' statistics alone give an error of 0.017."], "on_the_method": {"uncertainty_of_the_calculation": {"cohesive energy": "0.08 eV per atom"}}}, "run_times": {"this_calculation": ["Quantum ESPRESSO, LDA ground states without and with the KZK finite-size correction (3 atoms, 6×6×6 k-mesh, 160 Ry cutoff): 20 s on 16 vCPUs (AMD EPYC)."]}}